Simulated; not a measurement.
{"material": "Al0.75Sc0.25N with Ga on 8.33% of the cation sites, as a (0001) film at +3% biaxial strain", "wanted": "its permittivity, stiffness and piezoelectric constants", "series": ["Al0.75Sc0.25N with 4 X on cation sites, in a cell of 48 formula units, as a film at +3% strain: the element X changes", "Al0.75Sc0.25N with 4 Ga on cation sites, in a cell of 48 formula units, as a film: the strain changes", "Al0.75Sc0.25N with n Ga on cation sites, in a cell of 48 formula units, as a film at +3% strain: the number n changes"], "method": "Plane-wave PAW DFT in our DFT code, at 0 K, in a neutral periodic cell of 48 formula units, Al32Sc12Ga4N48, with a smooth cutoff centred at 570 eV (510 in HSE06). Structures were searched with the learned potential PET-MAD, and relaxed on the forces of r²SCAN+rVV10. The cations are in one fixed quasi-random arrangement. The film is a bulk cell with no surfaces, whose plane is held at this strain from the same composition's stress-free wurtzite phase (positive is tensile). Its height is free. Values in r²SCAN, PBEsol and LDA are each relaxed again in that functional, on its own lattice. Gaps are between the last filled and the first empty level on four k-points that include Γ, after a search for lower electronic states, and HSE06's are on the r²SCAN+rVV10 structures. Optical permittivities and Born charges are by perturbation theory, on k-points that our DFT code refines. The ions' harmonic response, the stiffness and the Berry phases are by finite differences on the k-point (¼, ¼, ¼).", "definitions": "Permittivities are relative and at fixed strain, stiffnesses are at fixed field, and piezoelectric constants are the proper ones. All are those of one domain, with no part from moving walls, hopping defects or a change of phase. Axis 3 is c, from a cation to the anion that it bonds along c, and the tensors are averaged about it. d33f = e33/C33 and e31f = e31 − e33·C13/C33 are a clamped film's, kt² = e33²/(e33² + ε₀·ε33·C33), and the sound speed is the longitudinal one at open circuit. Stiffnesses are the slopes of the stress in the strained state, and C13 is that of σ3. The effective polar frequency is that at which one vibration with all the Born charges' strength would give the ions' part of the permittivity. The shifts are means along axis 3, for a field or a strain along it, and linearity is tested only there. Coordinations are Hoppe's effective ones.", "known_errors": ["Mean errors of r²SCAN+rVV10 against measurements at room temperature, with marks that were set beforehand: undoped wurtzites' stiffness, 5% on 15 values (mark 10%); undoped wurtzites' piezoelectric constants, 17% on 6 values (mark 20%); undoped wurtzites' static permittivity, 8% on 5 values (mark 15%); AlScN's stiffness, 5% on 14 values (mark 10%) and 8% on 6 changes with doping (mark 50%); AlScN's piezoelectric constants e, 10% on 11 values (mark 20%) and 22% on 2 changes with doping (mark 50%); AlScN's piezoelectric constants d, 13% on 7 values (mark 30%); d33 in wurtzite alloys other than AlScN, 57% on 4 values (mark 30%), which misses; their gain in d33, 37% on 6 changes with doping (mark 50%); AlN alloys' coupling, 36% on 7 values (mark 30%) and 65% on 2 changes with doping (mark 50%), which misses; AlN alloys' sound speed, 6% on 5 values (mark 7%) and 20% on 3 changes with doping (mark 50%); AlN alloys' static permittivity, 19% on 8 values (mark 20%); wurtzites' optical permittivity, 12% on 11 values (mark 10%) and 37% on 5 changes with doping (mark 50%), which misses.", "For AlN and its alloys alone, the sizes were off by these amounts: static permittivity −35 to +15% (9 values); constants e −13 to +24% (14 values); constants d −22 to +28% (9 values); coupling −4 to +94% (7 values); stiffness −16 to +14% (19 values); optical permittivity −6 to −3% (3 values).", "Most alloys' measured values are films' or resonators', and laboratories differ by up to about half, so that error may not all be the method's. Strained films, GaN's piezoelectric constants and hosts other than AlN, GaN and ZnO weren't checked against measurements.", "Against denser k-meshes, in three alloys, the semilocal permittivities, stiffnesses and e33 moved by 0.2% at most, and the shears' e by under 2%.", "In 8 polar cells VASP, along our DFT code's patterns of shifts, differed on average by 12.6% in the ions' part of ε33, 1.2% in e33 and 0.3% in C33.", "In 12 nitride alloys, the standard deviation between two or three quasi-random arrangements was 0 to 8% in e33, 1 to 12% in d33f and 0 to 5% in ε33."], "phases": {"wurtzite": {"static_permittivity_33": {"r²SCAN+rVV10": 14.16, "r²SCAN": 14.12, "PBEsol": 15.47, "LDA": 15.24}, "static_permittivity_11": {"r²SCAN+rVV10": 9.74, "r²SCAN": 9.81, "PBEsol": 10.29, "LDA": 10.05}, "optical_permittivity_33": {"r²SCAN+rVV10": 5.2, "r²SCAN": 5.18, "PBEsol": 5.72, "LDA": 5.64}, "optical_permittivity_11": {"r²SCAN+rVV10": 4.96, "r²SCAN": 4.95, "PBEsol": 5.39, "LDA": 5.33}, "e33_C_per_m2": {"r²SCAN+rVV10": 3.05, "r²SCAN": 2.95, "PBEsol": 3.29, "LDA": 3.43}, "e31_C_per_m2": {"r²SCAN+rVV10": -0.59, "r²SCAN": -0.55, "PBEsol": -0.65, "LDA": -0.7}, "e15_C_per_m2": {"r²SCAN+rVV10": -0.09, "r²SCAN": -0.08, "PBEsol": -0.11, "LDA": -0.12}, "d33f_pm_per_V": {"r²SCAN+rVV10": 16.51, "r²SCAN": 15.7, "PBEsol": 20.72, "LDA": 21.03}, "e31f_C_per_m2": {"r²SCAN+rVV10": -2.62, "r²SCAN": -2.42, "PBEsol": -3.18, "LDA": -3.44}, "thickness_coupling_kt2_percent": {"r²SCAN+rVV10": 28.7, "r²SCAN": 27.0, "PBEsol": 33.3, "LDA": 34.9}, "C33_GPa": {"r²SCAN+rVV10": 185, "r²SCAN": 188, "PBEsol": 159, "LDA": 163}, "C11_GPa": {"r²SCAN+rVV10": 295, "r²SCAN": 293, "PBEsol": 280, "LDA": 296}, "C12_GPa": {"r²SCAN+rVV10": 122, "r²SCAN": 117, "PBEsol": 122, "LDA": 132}, "C13_GPa": {"r²SCAN+rVV10": 123, "r²SCAN": 119, "PBEsol": 122, "LDA": 130}, "C44_GPa": {"r²SCAN+rVV10": 120, "r²SCAN": 119, "PBEsol": 113, "LDA": 119}, "sound_speed_along_c_km_per_s": {"r²SCAN+rVV10": 8.59, "r²SCAN": 8.59, "PBEsol": 8.23, "LDA": 8.33}, "gap_eV": {"r²SCAN+rVV10": 3.3, "r²SCAN": 3.36, "PBEsol": 2.81, "LDA": 2.75, "HSE06": 4.19}, "lattice_constants_A": {"r²SCAN+rVV10": [3.32, 4.857], "r²SCAN": [3.324, 4.877], "PBEsol": [3.326, 4.835], "LDA": [3.3, 4.782]}, "what_explains_them_in_r²SCAN+rVV10": {"c_over_a": 1.463, "mean_u": 0.4053, "least_and_most_buckling_of_a_column_A": [0.21, 0.54], "volume_per_cation_site_A3": 23.18, "density_g_per_cm3": 3.513, "by_element": {"Al": {"coordination": 4.0, "bond_A": 1.924, "bader_charge_e": 2.49, "born_charge_11_33_e": [2.63, 2.8], "shift_against_N_pm_per_MV_per_cm": 0.31, "shift_against_N_pm_per_percent_of_strain": 1.41}, "Ga": {"coordination": 4.0, "bond_A": 1.976, "bader_charge_e": 1.64, "born_charge_11_33_e": [2.69, 2.85], "shift_against_N_pm_per_MV_per_cm": 0.34, "shift_against_N_pm_per_percent_of_strain": 1.3}, "Sc": {"coordination": 4.1, "bond_A": 2.107, "bader_charge_e": 1.9, "born_charge_11_33_e": [2.96, 3.38], "shift_against_N_pm_per_MV_per_cm": 0.56, "shift_against_N_pm_per_percent_of_strain": 2.36}, "N": {"coordination": 3.8, "bond_A": 1.959, "bader_charge_e": -2.27, "born_charge_11_33_e": [-2.71, -2.95]}}, "mean_stress_in_the_plane_GPa": 9.1, "effective_polar_frequency_11_33_per_cm": [580, 460], "ions'_part_of_the_permittivity_33": {"linear": 8.96, "between fields of ±1 MV/cm": 8.94}, "with_the_ions_clamped": {"e33_C_per_m2": -0.34, "C33_GPa": 349}, "ions'_part_of_e33_C_per_m2": {"linear": 3.39, "between strains of ±0.5%": 3.4}}}}, "changes": {"from": "Al0.75Sc0.25N with Ga on 8.33% of the cation sites, as a (0001) film at 0% biaxial strain", "the wurtzite phase's static permittivity along c": {"r²SCAN+rVV10": 2.19, "r²SCAN": 2.13, "PBEsol": 2.71, "LDA": 2.73, "methods_agree_on_the_sign": "yes"}, "the wurtzite phase's e33, in C/m²": {"r²SCAN+rVV10": 0.93, "r²SCAN": 0.9, "PBEsol": 1.08, "LDA": 1.09, "methods_agree_on_the_sign": "yes"}, "the wurtzite phase's d33 with its plane clamped, in pm/V": {"r²SCAN+rVV10": 8.19, "r²SCAN": 7.73, "PBEsol": 11.21, "LDA": 11.27, "methods_agree_on_the_sign": "yes"}, "the wurtzite phase's thickness coupling kt², in %": {"r²SCAN+rVV10": 14.4, "r²SCAN": 13.7, "PBEsol": 17.6, "LDA": 17.8, "methods_agree_on_the_sign": "yes"}, "the wurtzite phase's C33, in GPa": {"r²SCAN+rVV10": -70, "r²SCAN": -69, "PBEsol": -73, "LDA": -76, "methods_agree_on_the_sign": "yes"}}, "r²SCAN+rVV10_structure_of_the_wurtzite_phase": {"cell_A": [[9.961, 0.0, 0.0], [0.0, 11.502, 0.0], [0.0, 0.0, 9.714]], "fractional_positions": {"Al": "0.9983 0.0040 0.0027; 0.1607 0.2508 0.0043; 0.9984 0.1624 0.2534; 0.1612 0.4113 0.2502; 0.9933 0.0016 0.5038; 0.1519 0.2533 0.5013; 0.9941 0.1678 0.7535; 0.0013 0.5007 0.0025; 0.1555 0.9196 0.2572; 0.9943 0.4977 0.5030; 0.1558 0.7540 0.5098; 0.9894 0.6651 0.7493; 0.1576 0.9210 0.7494; 0.3302 0.1726 0.2629; 0.5028 0.4073 0.2619; 0.5106 0.2468 0.5023; 0.3337 0.4959 0.0108; 0.5018 0.7497 0.9997; 0.5085 0.9210 0.2579; 0.5116 0.7520 0.5051; 0.5043 0.9125 0.7476; 0.8372 0.2453 0.0041; 0.6695 0.1599 0.2575; 0.6747 0.9977 0.5072; 0.8344 0.2494 0.5021; 0.6764 0.1646 0.7493; 0.8395 0.7506 0.0019; 0.8373 0.9200 0.2550; 0.6784 0.5025 0.5033; 0.8336 0.7514 0.5036; 0.6772 0.6720 0.7555; 0.8409 0.9150 0.7505", "Ga": "0.1580 0.4159 0.7549; 0.0027 0.6710 0.2559; 0.8372 0.4157 0.7561; 0.6645 0.5016 0.0008", "Sc": "0.1562 0.7514 0.9849; 0.3297 0.0011 0.0001; 0.5019 0.2524 0.9955; 0.3324 0.9937 0.4837; 0.3271 0.1665 0.7313; 0.5061 0.4192 0.7337; 0.3312 0.6737 0.2408; 0.3264 0.4962 0.4813; 0.3344 0.6682 0.7374; 0.6735 0.9953 0.9883; 0.8350 0.4122 0.2383; 0.6693 0.6704 0.2393", "N": "0.9988 0.0028 0.1995; 0.1622 0.2469 0.2021; 0.9958 0.1636 0.4482; 0.1445 0.4100 0.4432; 0.9968 0.0053 0.6982; 0.1444 0.2539 0.6948; 0.9986 0.1682 0.9501; 0.1654 0.4169 0.9587; 0.0133 0.5069 0.1956; 0.1580 0.7635 0.1996; 0.9977 0.6648 0.4583; 0.1453 0.9118 0.4519; 0.9975 0.5035 0.6984; 0.1478 0.7564 0.7105; 0.9827 0.6555 0.9429; 0.1531 0.9277 0.9435; 0.3316 0.0035 0.2293; 0.5013 0.2439 0.2160; 0.3298 0.1822 0.4637; 0.5184 0.4112 0.4619; 0.3323 0.9837 0.7029; 0.5163 0.2403 0.6997; 0.3198 0.1751 0.9479; 0.4958 0.4273 0.9493; 0.3340 0.4834 0.2166; 0.5004 0.7674 0.1946; 0.3319 0.6845 0.4678; 0.5201 0.9118 0.4529; 0.3204 0.4938 0.6929; 0.5195 0.7523 0.6998; 0.3417 0.6588 0.9668; 0.4984 0.9053 0.9415; 0.6701 0.9994 0.2056; 0.8331 0.2332 0.1993; 0.6720 0.1615 0.4540; 0.8341 0.4144 0.4539; 0.6732 0.9980 0.7074; 0.8345 0.2482 0.6976; 0.6813 0.1713 0.9431; 0.8384 0.4120 0.9640; 0.6520 0.4924 0.2017; 0.8458 0.7613 0.1966; 0.6717 0.6662 0.4537; 0.8347 0.9162 0.4521; 0.6840 0.5129 0.6999; 0.8348 0.7538 0.6987; 0.6710 0.6724 0.9571; 0.8513 0.9088 0.9449"}}, "run_times": ["one phase's search with PET-MAD, and its r²SCAN+rVV10 relaxations in our DFT code, 2 runs (96 atoms): 196 to 245 s each on 8 vCPUs (AMD EPYC).", "one phase's r²SCAN+rVV10 relaxations in our DFT code as a clamped film, with starts and steps from PET-MAD (96 atoms): 124 s on 8 vCPUs (Intel Xeon).", "r²SCAN+rVV10 relaxations and responses to fields and strains, for 1 phase, in our DFT code (96 atoms): 1,308 s on 16 vCPUs (AMD EPYC 9755).", "the phases relaxed again in r²SCAN, in our DFT code, with steps from PET-MAD (96 atoms): 112 s on 8 vCPUs (Intel Xeon).", "r²SCAN relaxations and responses to fields and strains, for 1 phase, in our DFT code (96 atoms): 412 s on 16 vCPUs (AMD EPYC).", "the phases relaxed again in PBEsol, in our DFT code, with steps from PET-MAD (96 atoms): 65 s on 8 vCPUs (AMD EPYC).", "PBEsol relaxations and responses to fields and strains, for 1 phase, in our DFT code (96 atoms): 1,042 s on 16 vCPUs (Intel Xeon).", "the phases relaxed again in LDA, in our DFT code, with steps from PET-MAD (96 atoms): 47 s on 8 vCPUs (AMD EPYC).", "LDA relaxations and responses to fields and strains, for 1 phase, in our DFT code (96 atoms): 1,063 s on 16 vCPUs (Intel Xeon).", "HSE06 single points in our DFT code, with a search for lower electronic states (96 atoms): 182 s on 16 vCPUs (AMD EPYC)."]}